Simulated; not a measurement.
{"formula": "C7H6N2O2S", "space_group": "Pna2_1", "property": "effective masses", "method": {"name": "r²SCAN+rVV10 without spin–orbit coupling or phonons, as the bare bands' conductivity masses, averaged over each edge's carriers at 300 K", "program": "The DFT code and BoltzTraP2 26.3.1"}, "notes": ["A carrier's mass is the harmonic mean over directions.", "The distance to the next band is the least at one k-point, among the states within 0.1 eV of the edge.", "Values are capped at 50 mₑ. A heavier mass is only rough, and the interpolation's noise can make it far too light."], "caution": "Some of these results are doubtful; see the notes after them.", "values": {"electron_mass_mₑ": 2.4, "electron_masses_by_direction_mₑ": {"along c": 1.3, "along a": 3.7, "along b": 5.5}, "electron_density_of_states_mass_mₑ": 2.5, "effective_density_of_conduction_states_at_300_K_per_cm3": 9.8e+19, "conduction_bottom_at": "Γ", "distance_to_the_next_conduction_band_eV": 0.0, "hole_mass_mₑ": 5.8, "hole_masses_by_direction_mₑ": {"along a": 2.1, "along c": 37, "along b": "over 50"}, "hole_density_of_states_mass_mₑ": 7.8, "effective_density_of_valence_states_at_300_K_per_cm3": 5.5e+20, "valence_top_at": "Γ", "distance_to_the_next_valence_band_eV": 0.0}, "structure": {"cell": {"a": 8.966, "b": 12.33, "c": 7.088}, "sites": [["C", "4a", 0.0183, 0.1885, 0], ["C", "4a", 0.1007, 0.8481, 0.3668], ["C", "4a", 0.1018, 0.8, 0.1888], ["C", "4a", 0.1817, 0.4033, 0.5973], ["C", "4a", 0.1791, 0.4515, 0.7733], ["C", "4a", 0.2121, 0.9245, 0.4051], ["C", "4a", 0.2087, 0.8271, 0.0553], ["H", "4a", 0.0176, 0.7399, 0.156], ["H", "4a", 0.0982, 0.4248, 0.4935], ["H", "4a", 0.0946, 0.5101, 0.8103], ["H", "4a", 0.1595, 0.0789, 0.886], ["H", "4a", 0.2406, 0.1666, 0.0521], ["H", "4a", 0.2059, 0.7889, 0.9177], ["O", "4a", 0.1123, 0.9657, 0.6956], ["O", "4a", 0.1777, 0.5402, 0.1202], ["N", "4a", 0.1485, 0.1414, 0.9786], ["N", "4a", 0.2165, 0.9804, 0.5847], ["S", "4a", 0.0141, 0.7075, 0.6461]], "relaxed_in": "r²SCAN+rVV10", "starting_structure": "a measured one from the Crystallography Open Database"}, "ground_state": {"method": "r²SCAN+rVV10", "program": "dft", "energy_above_hull_meV_per_atom": 387, "magnetic_order": "none"}, "notes_on_the_results": {"notes": ["Holes, whose edge lies at Γ: 2.09 mₑ along a, 36.8 along c and 68 along b, with a harmonic mean of 5.78. Their density-of-states mass, with all bands and valleys, is 7.79 mₑ. At the edge's own wavevector, the next band lies 0.04 eV lower. Among the states within 0.1 eV of the edge, that vertical distance falls to zero.", "The remaining notes are on the crystal's structure and ground state.", "Its volume ends 6% smaller than in the measured structure from which it began. The calculation leaves out thermal and zero-point expansion.", "In our tests on crystals of molecules, so narrow a gap in r²SCAN+rVV10 was typically 25 to 40% narrower than HSE06's, which may itself be too narrow."], "on_the_method": {"known_error": "We have no test on crystals of molecules or on bands as narrow as its holes', whose masses depend strongly on the functional, and whose real carriers often hop as small polarons."}}, "run_times": {"this_property": ["r²SCAN+rVV10 single point with band energies, 5 runs (72 atoms, 18 k-points): from 57 s (bands at 20 k-points) to 3.5 min (bands at 320 k-points) on 16 vCPUs, summing to 11 min.", "BoltzTraP2, band interpolation and Boltzmann transport (72 atoms, 10 bands, 217 irreducible k-points): 3 s on 4 vCPUs (AMD EPYC).", "Together these used 3.1 vCPU-hours."]}}